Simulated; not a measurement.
{"formula": "Mg7Ga2Al2", "space_group": "C2/m", "property": "electric field gradients and quadrupole couplings", "method": {"name": "r²SCAN", "program": "dft", "known_error": "In our tests on 74 crystals, 83 quadrupole couplings of various elements lay typically 10% from the measured ones, and within 25% four times in five, though small ones can be far off."}, "notes": ["The gradients are for atoms at rest. Vzz is the tensor's principal value of largest size. A coupling is the size of eQVzz/h, for the isotope's tabulated quadrupole moment Q (Stone, IAEA, INDC(NDS)-0833, 2021). A site's number counts its element's sites in the structure's order."], "caution": "Some of these results are doubtful; see the notes after them.", "structure": {"cell": {"a": 7.237, "b": 8.329, "c": 7.774, "beta": 108.35}, "sites": [["Mg", "2a", 0, 0, 0], ["Mg", "4i", 0.1401, 0, 0.4075], ["Mg", "8j", 0.2121, 0.315, 0.1812], ["Ga", "4i", 0.3921, 0, 0.192], ["Al", "4h", 0, 0.3133, 0.5]], "relaxed_in": "r²SCAN", "starting_structure": "a calculated one from the Alexandria database"}, "values": {"sites": {"Mg1": {"Vzz_1e21_V_per_m2": -0.75, "asymmetry": 0.14, "isotope": "25Mg", "quadrupole_coupling_size_MHz": 3.61, "highest_NQR_line_MHz": 1.08}, "Mg2": {"Vzz_1e21_V_per_m2": -0.55, "asymmetry": 0.93, "isotope": "25Mg", "quadrupole_coupling_size_MHz": 2.67, "highest_NQR_line_MHz": 0.714}, "Mg3": {"Vzz_1e21_V_per_m2": -0.48, "asymmetry": 0.67, "isotope": "25Mg", "quadrupole_coupling_size_MHz": 2.33, "highest_NQR_line_MHz": 0.651}, "Ga": {"Vzz_1e21_V_per_m2": -2.03, "asymmetry": 0.74, "isotope": "69Ga", "quadrupole_coupling_size_MHz": 8.41, "highest_NQR_line_MHz": 4.57}, "Al": {"Vzz_1e21_V_per_m2": 1.24, "asymmetry": 0.34, "Vzz_axis": "at 64° to its shortest bond (to Ga)", "isotope": "27Al", "quadrupole_coupling_size_MHz": 4.4, "highest_NQR_line_MHz": 1.29}}}, "ground_state": {"method": "r²SCAN", "program": "dft", "energy_above_hull_meV_per_atom": 72, "magnetic_order": "none"}, "notes_on_the_results": {"notes": ["By Löwdin's projections, Al's p orbital along the axis of Vzz holds 0.94 electrons, and the two across it 0.96 each on average. These counts move charge from anions to cations, so they compare only between sites with like neighbours, and to about 0.03 electron. In our tests an imbalance of under 0.2 electron followed the gradient poorly.", "At Mg1, Mg2, Mg3 and Ga, a coarser mesh of k-points may change the gradient by up to a quarter, or by 0.04 × 10²¹ V/m² where it is small.", "Where the asymmetry is near 1, Vzz's sign and axis say little."]}, "run_times": {"this_property": ["r²SCAN single point with electric field gradients, 2 runs (11 atoms): 13 s (384 k-points) and 20 s (896 k-points) on 16 vCPUs.", "r²SCAN single point (11 atoms, 384 k-points): 11 s on 16 vCPUs (AMD EPYC).", "Together these used 12 vCPU-minutes."]}}